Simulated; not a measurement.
{"series": "Cu adatoms at steps of Hf", "what_changes": "the step", "about": "These values are gathered from the members' own records, and the series may have further members that aren't given here. A pair of members is compared in the methods that have both. The methods disagree on it if two put it in opposite orders, each by more than any stated margin, and it's otherwise too close to tell if one is within that margin. Signs are counted likewise. A percentage is null where the mean size is within the margin. Agreement between methods doesn't show that they're right.", "quantities": [{"quantity": "barrier for hopping along the step's foot, in eV", "methods_and_checks": ["Plane-wave PAW in the DFT code. Sites and paths were searched on a learned potential that was corrected to each member's first method, and were converged in every semilocal one, while any hybrid's values are single points. The steps lie only four to six rows apart, and wider terraces weren't tried. That, the slab's thinness and its k-mesh can each move a small value by a large part of itself. A barrier for hopping is the highest saddle on the lowest route that was found from the adatom's lowest site to a copy of it, less that site's energy. Against 5 measured barriers along steps, r²SCAN+rVV10's median error is 35% (0.27 eV), and against 10 measured Ehrlich–Schwoebel barriers it is 0.15 eV (120% of their mean size), with 0.68 eV the worst. PBEsol's are 39% and 136%, and RPBE's 30% and 98%. Always guessing the median measured value would err by 18% and 0.05 eV (44%), so both miss our marks. It was noticed afterwards that one measured descent probably counts from a trap at the step's brink. Counted so, r²SCAN+rVV10's median error falls to 0.10 eV (85%), which still misses. Real steps have kinks, at which descent can be easier."], "members": [{"member": "a B step (with a triangular microfacet) of Hf(0001)", "note": "Its own record lists a doubt.", "PBEsol": 0.262, "r²SCAN+rVV10": 0.376, "RPBE": 0.284}, {"member": "an A step (with a square microfacet) of Hf(0001)", "note": "Its own record lists a doubt.", "PBEsol": 0.44, "r²SCAN+rVV10": 0.452, "RPBE": 0.371}], "agreement": {"margin": 0.02, "all methods": {"on_each_member's_sign": {"agree": 2, "disagree": 0}, "on_each_pair's_order": {"agree": 1, "disagree": 0}}, "r²SCAN+rVV10 against PBEsol": {"on_each_member's_sign": {"agree": 2, "disagree": 0}, "on_each_pair's_order": {"agree": 1, "disagree": 0}, "mean_difference": 0.063, "mean_absolute_difference_as_percent_of_the_mean_size": 17.9, "mean_absolute_difference_in_changes_between_members_as_percent_of_their_mean_size": 57.3}, "RPBE against PBEsol": {"on_each_member's_sign": {"agree": 2, "disagree": 0}, "on_each_pair's_order": {"agree": 1, "disagree": 0}, "mean_difference": -0.0235, "mean_absolute_difference_as_percent_of_the_mean_size": 13.0, "mean_absolute_difference_in_changes_between_members_as_percent_of_their_mean_size": 51.1}}}, {"quantity": "Ehrlich–Schwoebel barrier, by a hop, in eV", "methods_and_checks": ["Plane-wave PAW in the DFT code. Sites and paths were searched on a learned potential that was corrected to each member's first method, and were converged in every semilocal one, while any hybrid's values are single points. The steps lie only four to six rows apart, and wider terraces weren't tried. That, the slab's thinness and its k-mesh can each move a small value by a large part of itself. An Ehrlich–Schwoebel barrier is the descent's saddle less that of the terrace's hop. Against 5 measured barriers along steps, r²SCAN+rVV10's median error is 35% (0.27 eV), and against 10 measured Ehrlich–Schwoebel barriers it is 0.15 eV (120% of their mean size), with 0.68 eV the worst. PBEsol's are 39% and 136%, and RPBE's 30% and 98%. Always guessing the median measured value would err by 18% and 0.05 eV (44%), so both miss our marks. It was noticed afterwards that one measured descent probably counts from a trap at the step's brink. Counted so, r²SCAN+rVV10's median error falls to 0.10 eV (85%), which still misses. Real steps have kinks, at which descent can be easier."], "members": [{"member": "a B step (with a triangular microfacet) of Hf(0001)", "note": "Its own record lists a doubt.", "PBEsol": 0.743, "r²SCAN+rVV10": 0.739, "RPBE": 0.603}, {"member": "an A step (with a square microfacet) of Hf(0001)", "note": "Its own record lists a doubt.", "PBEsol": 0.675, "r²SCAN+rVV10": 0.639, "RPBE": 0.513}], "agreement": {"margin": 0.02, "all methods": {"on_each_member's_sign": {"agree": 2, "disagree": 0}, "on_each_pair's_order": {"agree": 1, "disagree": 0}}, "r²SCAN+rVV10 against PBEsol": {"on_each_member's_sign": {"agree": 2, "disagree": 0}, "on_each_pair's_order": {"agree": 1, "disagree": 0}, "mean_difference": -0.02, "mean_absolute_difference_as_percent_of_the_mean_size": 2.8, "mean_absolute_difference_in_changes_between_members_as_percent_of_their_mean_size": 47.1}, "RPBE against PBEsol": {"on_each_member's_sign": {"agree": 2, "disagree": 0}, "on_each_pair's_order": {"agree": 1, "disagree": 0}, "mean_difference": -0.151, "mean_absolute_difference_as_percent_of_the_mean_size": 21.3, "mean_absolute_difference_in_changes_between_members_as_percent_of_their_mean_size": 32.4}}}, {"quantity": "Ehrlich–Schwoebel barrier, by exchange, in eV", "methods_and_checks": ["Plane-wave PAW in the DFT code. Sites and paths were searched on a learned potential that was corrected to each member's first method, and were converged in every semilocal one, while any hybrid's values are single points. The steps lie only four to six rows apart, and wider terraces weren't tried. That, the slab's thinness and its k-mesh can each move a small value by a large part of itself. An Ehrlich–Schwoebel barrier is the descent's saddle less that of the terrace's hop. Against 5 measured barriers along steps, r²SCAN+rVV10's median error is 35% (0.27 eV), and against 10 measured Ehrlich–Schwoebel barriers it is 0.15 eV (120% of their mean size), with 0.68 eV the worst. PBEsol's are 39% and 136%, and RPBE's 30% and 98%. Always guessing the median measured value would err by 18% and 0.05 eV (44%), so both miss our marks. It was noticed afterwards that one measured descent probably counts from a trap at the step's brink. Counted so, r²SCAN+rVV10's median error falls to 0.10 eV (85%), which still misses. Real steps have kinks, at which descent can be easier."], "members": [{"member": "a B step (with a triangular microfacet) of Hf(0001)", "note": "Its own record lists a doubt.", "PBEsol": 0.431, "r²SCAN+rVV10": 0.441, "RPBE": 0.614}, {"member": "an A step (with a square microfacet) of Hf(0001)", "note": "Its own record lists a doubt.", "PBEsol": 0.736, "r²SCAN+rVV10": 0.816, "RPBE": 0.911}], "agreement": {"margin": 0.02, "all methods": {"on_each_member's_sign": {"agree": 2, "disagree": 0}, "on_each_pair's_order": {"agree": 1, "disagree": 0}}, "r²SCAN+rVV10 against PBEsol": {"on_each_member's_sign": {"agree": 2, "disagree": 0}, "on_each_pair's_order": {"agree": 1, "disagree": 0}, "mean_difference": 0.045, "mean_absolute_difference_as_percent_of_the_mean_size": 7.7, "mean_absolute_difference_in_changes_between_members_as_percent_of_their_mean_size": 23.0}, "RPBE against PBEsol": {"on_each_member's_sign": {"agree": 2, "disagree": 0}, "on_each_pair's_order": {"agree": 1, "disagree": 0}, "mean_difference": 0.179, "mean_absolute_difference_as_percent_of_the_mean_size": 30.7, "mean_absolute_difference_in_changes_between_members_as_percent_of_their_mean_size": 2.6}}}, {"quantity": "energy at the step's foot, from the terrace, in eV", "methods_and_checks": ["Plane-wave PAW in the DFT code. Sites and paths were searched on a learned potential that was corrected to each member's first method, and were converged in every semilocal one, while any hybrid's values are single points. The steps lie only four to six rows apart, and wider terraces weren't tried. That, the slab's thinness and its k-mesh can each move a small value by a large part of itself. It is negative where the step's foot binds the adatom more strongly than the terrace does. It wasn't checked against measurements."], "members": [{"member": "a B step (with a triangular microfacet) of Hf(0001)", "note": "Its own record lists a doubt.", "PBEsol": -0.467, "r²SCAN+rVV10": -0.532, "RPBE": -0.332}, {"member": "an A step (with a square microfacet) of Hf(0001)", "note": "Its own record lists a doubt.", "PBEsol": -0.502, "r²SCAN+rVV10": -0.593, "RPBE": -0.363}], "agreement": {"margin": 0.02, "all methods": {"on_each_member's_sign": {"agree": 2, "disagree": 0}, "on_each_pair's_order": {"agree": 1, "disagree": 0}}, "r²SCAN+rVV10 against PBEsol": {"on_each_member's_sign": {"agree": 2, "disagree": 0}, "on_each_pair's_order": {"agree": 1, "disagree": 0}, "mean_difference": -0.078, "mean_absolute_difference_as_percent_of_the_mean_size": 16.1, "mean_absolute_difference_in_changes_between_members_as_percent_of_their_mean_size": 74.3}, "RPBE against PBEsol": {"on_each_member's_sign": {"agree": 2, "disagree": 0}, "on_each_pair's_order": {"agree": 1, "disagree": 0}, "mean_difference": 0.137, "mean_absolute_difference_as_percent_of_the_mean_size": 28.3, "mean_absolute_difference_in_changes_between_members_as_percent_of_their_mean_size": 11.4}}}, {"quantity": "adsorption energy at the step's foot, in eV", "methods_and_checks": ["Plane-wave PAW in the DFT code. Sites and paths were searched on a learned potential that was corrected to each member's first method, and were converged in every semilocal one, while any hybrid's values are single points. The steps lie only four to six rows apart, and wider terraces weren't tried. That, the slab's thinness and its k-mesh can each move a small value by a large part of itself. An adsorption energy is from the clean slab and the free atom, and is negative where the atom binds. Against 26 measured adsorption energies of metal atoms, nearly all on metals, r²SCAN+rVV10's median error is 26% (0.53 eV; always guessing the measured median gives 15%), and it binds too strongly in 21. That misses our mark of 10%."], "members": [{"member": "a B step (with a triangular microfacet) of Hf(0001)", "note": "Its own record lists a doubt.", "PBEsol": -4.376, "r²SCAN+rVV10": -4.475, "RPBE": -3.543}, {"member": "an A step (with a square microfacet) of Hf(0001)", "note": "Its own record lists a doubt.", "PBEsol": -4.452, "r²SCAN+rVV10": -4.549, "RPBE": -3.604}], "agreement": {"margin": 0.02, "all methods": {"on_each_member's_sign": {"agree": 2, "disagree": 0}, "on_each_pair's_order": {"agree": 1, "disagree": 0}}, "r²SCAN+rVV10 against PBEsol": {"on_each_member's_sign": {"agree": 2, "disagree": 0}, "on_each_pair's_order": {"agree": 1, "disagree": 0}, "mean_difference": -0.098, "mean_absolute_difference_as_percent_of_the_mean_size": 2.2, "mean_absolute_difference_in_changes_between_members_as_percent_of_their_mean_size": 2.6}, "RPBE against PBEsol": {"on_each_member's_sign": {"agree": 2, "disagree": 0}, "on_each_pair's_order": {"agree": 1, "disagree": 0}, "mean_difference": 0.841, "mean_absolute_difference_as_percent_of_the_mean_size": 19.0, "mean_absolute_difference_in_changes_between_members_as_percent_of_their_mean_size": 19.7}}}]}